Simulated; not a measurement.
{"formula": "FeAlSi", "space_group": "I4mm", "property": "optical response and colour of a metal", "method": {"name": "r²SCAN", "program": "dft", "known_error": "In our tests on 21 metals, its reflectance near 633 nm missed the measured one by 4 percentage points in the median, but by 19 to 28 in copper, TiN and AuAl₂, and in an earlier test by 38 in VN."}, "notes": ["The spectrum is that of independent particles, without local fields or spin–orbit coupling. The free electrons' damping isn't calculated, but taken as 0.1 eV. The transitions between bands are smeared by 0.1 eV, and their lifetimes, which would smooth peaks and dips, are left out.", "A reflectance is a flat surface's at normal incidence, and the colour is that of its mirror reflection in daylight. They and ε are means over polarisations. The film is free-standing and has that mean ε, and the sunlight is AM1.5G. The sphere is far smaller than the wavelength, and a value for a range is a mean over photon energy.", "These are the figures of the magnetic order that is given, and can change much with that order. The plasma energy and colour can be far off if the moments are false.", "The lowest plasmon is taken as the first energy at which ε₁ rises through zero with an ε₂ under 2, or under 5 if that zero is sharp. The strongest peak of energy loss can lie far higher. Over 8 eV ε₁ often grazes zero, so the plasmon can be many eV wide, and another zero could have counted. Its energy hasn't been tested against measurement.", "The remaining notes are on the crystal's structure and ground state.", "r²SCAN puts the magnetic metals Cr, Fe and Co too low in energy beside many of their compounds, so one that has been made can seem unstable, most of all where that element is among its competing phases.", "r²SCAN can give a metal moments that are too large, or that the real one lacks, and can choose the wrong order."], "caution": "The crystal's structure or ground state is in some doubt; see the notes after the results.", "values": {"unscreened_plasma_energy_of_free_electrons_eV": 3.1, "least_unscreened_plasma_energy_over_polarisations_eV": 1.46, "polarisation_of_plasmon_and_onset": "across c", "lowest_plasmon_eV": 20.84, "interband_onset_eV": null, "reflectance_percent": {"450 nm": 48, "550 nm": 45, "633 nm": 44, "650 nm": 43}, "permittivity_at_633_nm": {"ε1": 19, "ε2": 11}, "interband_ε2": {"0.5 eV": 16, "0.75 eV": 9.1, "1 eV": 10, "1.25 eV": 11, "1.5 eV": 8.4, "2 eV": 11, "3 eV": 21, "5 eV": 19}, "colour_CIELAB": {"L*": 73, "a*": 0, "b*": -3, "C*": 3}, "sunlight_absorbed_by_an_opaque_piece_percent": 55, "daylight_through_a_10_nm_film_percent": 26, "width_of_hyperbolic_range_eV": 0.1, "absorption_of_a_small_sphere_in_water_um2_per_um3": {"400 to 700 nm": 5.0, "700 to 1350 nm": 3.9}, "mean_interband_ε2_from_800_to_2500_nm": 10}, "structure": {"cell": {"a": 3.051, "c": 7.784}, "sites": [["Fe", "2a", 0, 0, 0], ["Al", "2a", 0, 0, 0.3273], ["Si", "2a", 0, 0, 0.6426]], "relaxed_in": "r²SCAN", "starting_structure": "a calculated one from the Alexandria database"}, "ground_state": {"method": "r²SCAN", "program": "dft", "energy_above_hull_meV_per_atom": 39, "magnetic_order": "antiferromagnetic", "kind_of_order_is_decided_in_this_method": false}, "notes_on_the_results": {"notes": ["The free electrons' plasma energy is 3.10 eV (3.7 across c and 1.5 along c). The plasmon is given for light polarised across c, where the crystal conducts best. That polarisation's ε₁ first rises through zero at 0.85 eV, but with an ε₂ of 14 that is too damped to count as a plasmon. The lowest zero that is sharp, or has little loss, is the plasmon at 20.84 eV.", "Up to 8 eV, the mean ε₂ of the transitions between bands has local peaks of 12 at 1.2 eV and 28 at 4.0 eV. For light polarised across c, the ε₂ of the transitions between bands is already over 1 at 0.3 eV, the lowest energy that is looked at, so no onset is given. A clear window, in which it stays under 1 just above the plasmon, is looked for only where the plasmon lies under 5 eV.", "At 633 nm, depending on the polarisation, it reflects 41% across c and 48% along c, a contrast of 7 points.", "Between 0.5 and 5 eV, a small sphere of it in water absorbs with its most prominent peak at 1.29 eV, where its cross-section for each volume is 4.7 μm² per μm³ and ε is 7.7 + 11i for the polarisation that absorbs most. By 5 eV that cross-section has risen further, to 27. The sphere's plasmon needs ε₁ near −3.5 and a small ε₂.", "From 0.33 eV to 0.43 eV the crystal is hyperbolic: ε₁ is negative for one polarisation and positive for another, and in both larger in size than ε₂. The loss matters least at 0.34 eV, where ε is −73 + 58i across c and 6.8 + 5.1i along c. Its lower end is set by the positive ε₁, and just beyond it ε is 4.7 + 6.1i along c. Its upper end is set by the negative ε₁, and just beyond it ε is −41 + 41i across c.", "The remaining notes are on the crystal's structure and ground state.", "The magnetic order is undecided, since the lowest states are too close to rank with confidence."]}, "run_times": {"this_property": ["r²SCAN single point with independent-particle optics (6 atoms, 3,456 k-points, 34 empty bands, spin-polarised): 4.0 min on 16 vCPUs (AMD EPYC)."]}}